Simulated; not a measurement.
{"material": "amorphous GeO₂", "defect": "interstitial K", "method": "These results are calculated by density functional theory, in the hybrid HSE06 unless a key names another functional. The film is modelled by 6 periodic cells, with no surface, which were chosen from 11 for a low energy and a wide gap. First the learned potential PET-MAD-S 1.6 quenched them from the melt at about 60 K/ps, with springs to keep hot anions from pairing. r²SCAN then aged each by keeping whichever of over 100 local disturbances lowered it, and r²SCAN+rVV10 relaxed it to zero stress. Plain r²SCAN then relaxed its atoms once more. Each site is a random hollow of a cell. The film only relaxes about the defect, and isn't melted or annealed with it, so an impurity that was there during growth may be bonded otherwise. The search can move the defect by a bond or more, and to another place at each charge. Our plane-wave PAW DFT code relaxed each charge at fixed volume and spin, first in r²SCAN (500 eV) from distorted starts and from the neighbouring charges' structures, and then in HSE06 (450 eV) from the best of those, at the k-point (¼, ¼, ¼), with Γ too for the band edges. Spin–orbit coupling and zero-point motion are left out. Charged cells have Kumagai and Oba's correction, and vertical levels that of Gake et al., both in our own code, with the film's dielectric constants from perturbation theory in r²SCAN, at Γ in one to three of its cells.", "known_error": "In our tests, mostly on vacancies, H and main-group guests in oxides and nitrides, a site's thermodynamic level in HSE06 moved by 0.05 eV in VASP at the same structures (root mean square), by 0.2 in a cell four times as large, and by 0.2 with 60% more starts, which moved a mean of six sites by 0.1. Most hardly moved, and a few by 1 eV or more. Those starts moved HSE06's vertical levels by 0.4 eV, and formation energies in both HSE06 and r²SCAN by 0.2, apart from two sites in Si₃N₄. Where we compared them, HSE06's gaps of such cells lay from about 1.5 eV under measured ones (SiO₂ and AlN) to about 1 over (Nb₂O₅), so whether a level near an edge is in a real film's gap isn't settled.", "check_against_measurements": "In HSE06, eleven vertical levels in amorphous oxides were 0.9 eV from measured absorption, photoemission and detrapping energies (root mean square), which misses our bar of 0.6, though an absorption also has the attraction that these leave out. The error in a change was 1.2 eV, against 2.1 for predicting none. HSE06's thermodynamic levels in two silicate glasses failed against redox potentials in melts: under 80% of pairs were in order, and changes were worse than predicting none. A melt compensates each charge and these cells don't, and the errors follow the defect's charge, by about 1 eV for each unit.", "definitions": "A level is the Fermi level at which two relaxed charges are equal in energy, whatever barrier lies between them. A vertical level keeps the atoms of its first charge, and has no attraction between electron and hole. Each method's edges are its own highest filled and lowest empty levels of the same cell with nothing added. They can be tail states, and they and the film's own traps can lie on the miscoordinated atoms that a fast quench leaves. U is the level at which a charge gains an electron less that at which it loses one. It is given only at sites where every carrier is on or beside the defect, and the spin on the K changes in both steps with no bond between anions made or broken, so its mean needn't be the difference of the mean levels. A carrier counts as spread if under about half of it lies in a sphere of 15 atoms' volume. So small a cell can't hold a shallow, hydrogen-like state. A state with no unpaired electron is spin-restricted. Each method has its own state of each charge, which is the lowest that it found, except that one with a spread carrier has to be 0.7 eV lower to count, and one with a carrier trapped elsewhere 0.5 eV. Charges that weren't tried can be lower, as the film itself can trap further carriers. A bond is any contact within 0.45 Å of the covalent radii's sum that no third atom bridges at over 80°. Formation energies have the Fermi level at the method's own valence edge, and exchange atoms with bcc K. They leave out what the glass itself gained, where undoing the defect shows a gain. If the K held all the change, its formal valence would be the charge. An atom's spin or share is that in its Voronoi cell.", "charges_tried": ["+1", "0"], "site": "6 of 6", "place_angstrom": [5.34, -0.04, 4.28], "the_host_cells_atoms_by_number_of_bonds_in_r2scan": {"Ge": {"4": 36}, "O": {"2": 72}}, "structure_before_relaxing_made_from_the_r2scan_host": {"lattice_angstrom": [[12.216, -0.336, -0.375], [-0.352, 12.298, 0.174], [-0.378, 0.186, 11.481]], "positions_angstrom": {"Ge1": [4.86, 0.44, 0.19], "Ge2": [6.83, 8.52, 10.1], "Ge3": [-0.54, 3.35, 10.43], "Ge4": [0.73, 9.36, 10.86], "Ge5": [4.32, 2.21, 8.97], "Ge6": [9.07, 8.0, 1.31], "Ge7": [1.39, 0.42, 5.83], "Ge8": [5.92, 10.61, 8.27], "Ge9": [1.84, 3.31, 5.37], "Ge10": [2.24, 6.26, 4.77], "Ge11": [1.4, 2.48, 8.1], "Ge12": [11.34, 9.26, 7.46], "Ge13": [0.03, 0.58, 3.05], "Ge14": [2.13, 7.08, 8.0], "Ge15": [7.05, 9.04, 5.98], "Ge16": [1.27, 8.75, 3.51], "Ge17": [6.58, 1.39, 7.22], "Ge18": [6.08, 2.75, 1.65], "Ge19": [10.29, 5.98, 3.48], "Ge20": [3.29, 4.46, 1.14], "Ge21": [4.14, 5.23, 9.86], "Ge22": [1.81, 9.72, 6.42], "Ge23": [4.03, 10.02, 10.54], "Ge24": [-0.35, 6.58, 10.3], "Ge25": [3.63, 7.49, 2.4], "Ge26": [1.88, 1.79, 1.03], "Ge27": [6.91, 4.95, 11.27], "Ge28": [7.38, 5.02, 2.96], "Ge29": [11.21, 3.07, 3.67], "Ge30": [9.01, 1.97, 5.55], "Ge31": [6.43, 7.96, 3.19], "Ge32": [9.42, 6.96, 6.29], "Ge33": [11.46, 10.01, 1.29], "Ge34": [9.22, 1.82, 8.48], "Ge35": [9.28, 11.52, 6.87], "Ge36": [8.71, 6.24, 9.04], "O37": [11.63, 1.87, 2.5], "O38": [2.03, 3.4, 1.7], "O39": [2.29, 3.55, 7.04], "O40": [2.88, 4.55, 10.86], "O41": [0.54, 10.41, 0.48], "O42": [0.18, 3.42, 8.85], "O43": [-0.02, 9.72, 9.33], "O44": [9.75, 2.62, 7.01], "O45": [10.88, 11.55, 1.84], "O46": [1.59, 0.6, 2.27], "O47": [3.52, 6.52, 8.88], "O48": [2.37, 8.69, 2.14], "O49": [0.56, 1.89, -0.12], "O50": [5.15, 1.23, 10.16], "O51": [9.58, 0.33, 5.34], "O52": [1.99, 6.26, 6.47], "O53": [7.41, 7.42, 8.84], "O54": [8.11, 7.6, -0.08], "O55": [2.33, 1.67, 4.97], "O56": [-0.35, 4.98, 11.04], "O57": [7.47, 2.04, 8.59], "O58": [10.27, 6.95, 2.03], "O59": [6.99, 3.31, 3.04], "O60": [6.51, 3.29, 11.62], "O61": [4.78, 3.91, 1.82], "O62": [9.41, 0.08, 8.22], "O63": [2.63, 1.84, 9.15], "O64": [5.15, 8.23, 2.01], "O65": [6.4, 11.95, 7.29], "O66": [4.89, 1.72, 7.39], "O67": [8.73, 5.37, 3.98], "O68": [9.08, 5.65, 7.42], "O69": [2.01, 11.43, 6.69], "O70": [8.31, 10.18, 6.35], "O71": [6.22, 6.23, 3.46], "O72": [10.04, 9.28, 0.63], "O73": [10.02, 8.15, 7.45], "O74": [4.78, 3.89, 8.95], "O75": [5.81, 9.23, 7.19], "O76": [5.75, 1.04, 1.59], "O77": [2.24, 9.49, 4.76], "O78": [9.56, 2.81, 4.15], "O79": [-0.15, 12.2, 4.83], "O80": [3.34, 1.26, 0.28], "O81": [10.88, 10.87, 7.05], "O82": [10.2, 6.75, 9.81], "O83": [3.65, 7.04, 4.11], "O84": [11.3, 4.65, 2.97], "O85": [0.3, 7.75, 11.42], "O86": [0.6, 6.76, 8.8], "O87": [2.43, 4.57, 4.33], "O88": [7.99, 8.47, 2.6], "O89": [8.1, 4.91, 10.01], "O90": [4.17, 11.19, 11.86], "O91": [10.01, 2.49, 9.87], "O92": [5.13, 8.65, 10.6], "O93": [2.62, 8.74, 7.64], "O94": [0.89, 7.09, 3.99], "O95": [7.26, 2.0, 5.72], "O96": [0.08, 3.34, 5.4], "O97": [2.45, 9.33, 10.61], "O98": [4.36, 10.87, 9.03], "O99": [10.63, 6.73, 5.05], "O100": [-0.19, 9.58, 3.14], "O101": [7.88, 5.41, 1.32], "O102": [7.87, 7.52, 5.71], "O103": [6.14, 9.1, 4.48], "O104": [7.12, 10.16, 9.5], "O105": [0.17, 9.12, 6.52], "O106": [5.48, 5.87, 10.8], "O107": [0.64, 1.18, 7.22], "O108": [3.06, 6.14, 1.46], "K109": [5.34, -0.04, 4.28]}}, "gap_in_hse06_ev": 5.16, "gap_in_r2scan_ev": 3.88, "levels": [{"charges": "+1/0", "above_valence_edge_in_hse06_ev": null, "below_conduction_edge_in_hse06_ev": null, "notes_on_hse06": ["Here there is no value, as a carrier is spread over the cell at charge 0."]}], "states_in_hse06": [{"charge": "+1", "unpaired_electrons": 0, "lowest_of_the_charges_tried_at_fermi_levels": "throughout the gap", "formation_energy_in_r2scan_ev": -5.81, "correction_included_in_hse06_ev": 0.47, "bonds_of_the_added_K": "O at 2.80, O at 2.89, O at 2.98, O at 3.02, O at 3.04 Å", "unpaired_electrons_tried_in_either_method": [0], "starts": {"HSE06": 1, "r²SCAN": 6}, "largest_force_ev_per_angstrom": 0.027, "relaxed_positions_of_atoms_that_moved_over_0.15_angstrom": {"K109": [4.69, -1.35, 3.19]}}, {"charge": "0", "unpaired_electrons": 1, "carriers": "some spread over the cell", "bonds_of_the_added_K": "O at 2.81, O at 2.86, O at 2.94, O at 2.98, O at 3.04, O at 3.11 Å", "atoms_with_most_spin": [{"atom": "Ge14", "spin": 0.03, "from_the_added_atom_angstrom": 6.4, "bonds": "O at 1.74, O at 1.74, O at 1.76, O at 1.77 Å"}], "unpaired_electrons_tried_in_either_method": [1], "starts": {"HSE06": 2, "r²SCAN": 14}, "largest_force_ev_per_angstrom": 0.021, "relaxed_positions_of_atoms_that_moved_over_0.15_angstrom": {"K109": [4.67, -1.37, 3.16]}}]}